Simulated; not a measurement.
{"formula": "LaMg3As3", "space_group": "Pnma", "property": "refractive index and optical absorption", "method": {"name": "r²SCAN by independent particles, moved to HSE06's gap, without excitons, local fields, phonons or spin–orbit coupling", "program": "dft", "known_error": "In our tests on 54 crystals with direct gaps over 1.2 eV, it missed the refractive index measured below the gap by 3% on average, while Abbe numbers were about a quarter too high, and absorption near the edge was often only half the measured."}, "notes": ["r²SCAN misplaces the f levels of La, so the transitions from or to them are unreliable."], "caution": "Some of these results are doubtful; see the notes after them.", "structure": {"cell": {"a": 12.878, "b": 4.254, "c": 12.316}, "sites": [["La", "4c", 0.1514, 0.25, 0.067], ["Mg", "4c", 0.0668, 0.25, 0.7654], ["Mg", "4c", 0.218, 0.25, 0.3512], ["Mg", "4c", 0.4309, 0.25, 0.9539], ["As", "4c", 0.1414, 0.25, 0.5567], ["As", "4c", 0.3582, 0.25, 0.7548], ["As", "4c", 0.4137, 0.25, 0.3952]], "relaxed_in": "r²SCAN", "starting_structure": "a guess, made by putting other elements into another crystal's structure, and relaxing or resizing it with learned potentials"}, "values": {"refractive_index_at_long_wavelengths": 3.17, "electronic_permittivity": 10.0, "refractive_index_at_589_nm": 4.01, "refractive_index_at_589_nm_by_polarisation": {"along a": 4.17, "along b": 3.9, "along c": 3.95}, "birefringence_at_long_wavelengths": 0.104, "birefringence_at_589_nm": 0.276, "abbe_number": null, "onset_of_direct_absorption_at_1_per_μm_eV": 1.64, "onset_above_band_gap_eV": 0.73, "onset_of_direct_absorption_at_10_per_μm_eV": 2.21, "direct_absorption_at_589_nm_per_μm": 7.1, "efficiency_of_an_ideal_solar_cell_0.5_μm_thick_by_direct_absorption_percent": 17.0}, "ground_state": {"method": "r²SCAN", "program": "dft", "energy_above_hull_meV_per_atom": 41, "magnetic_order": "none"}, "notes_on_the_results": {"notes": ["Every transition is moved up by 0.14 eV, which makes the least direct gap 0.95 eV, as in HSE06. The band gap in HSE06 is 0.91 eV, and without phonons nothing is absorbed between the two.", "The transition across r²SCAN's least direct gap, at Γ, is forbidden or nearly so: its Kane energy 2|p|²/m is under 0.01 eV. The first transition at that point whose mean Kane energy is 1 eV or more lies 1.13 eV higher.", "Direct absorption that is under 1 per μm, but can still matter in a thick piece, begins at the least direct gap of 0.95 eV.", "Some polarisation reaches 1 per μm at 1.32 eV, and at 1.75 eV all of them do, a spread of 0.43 eV. By axis, it is first reached at 1.32 eV along a, 1.75 eV along b and 1.65 eV along c.", "Up to 8 eV, the mean ε₂, smoothed by 0.1 eV, has peaks of 14 at 3.1 eV and 13 at 4.6 eV.", "Light of 589 nm lies above the direct gap, so the index there is the real part of a complex one, which we haven't tested and which can change fast with the wavelength. The mean index rises by 0.3724 from 656 to 486 nm, for an Abbe number of 8.1, which doesn't count, since the crystal absorbs at or near those wavelengths.", "Sunlight (AM1.5G) offers 52.1 mA/cm² above the band gap of 0.91 eV, of which a film 500 nm thick on a mirror, with no reflection at its front, absorbs 30.3. With only the radiative loss of a perfect absorber with that gap, a film's efficiency would be 17.0%.", "The onsets share the error of HSE06's gap. In our tests on 27 semiconductors to which it gave under 1 eV, HSE06 missed the measured gap by 0.2 eV on average.", "The remaining notes are on the crystal's structure and ground state.", "Another structure of this formula, one from Alexandria in space group R-3, lies 14 meV per atom below the crystal.", "At its size, the gap in r²SCAN is typically 20 to 40% too narrow, by our tests, and can be under half the real one."]}, "run_times": {"this_property": ["HSE06 single point with band energies (28 atoms, 12 k-points, bands at 5 k-points): 25 s on 32 vCPUs (AMD EPYC).", "r²SCAN single point with independent-particle optics (28 atoms, 48 k-points, 344 bands, k·p interpolation between the k-points): 93 s on 16 vCPUs (Intel Xeon).", "r²SCAN single point with independent-particle optics (28 atoms, 48 k-points, 1 k-point for the optics, 89 empty bands): 33 s on 16 vCPUs (Intel Xeon).", "Together these used 47 vCPU-minutes."]}}